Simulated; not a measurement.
{"formula": "RbGdTe2O8", "space_group": "C2/c", "property": "Mössbauer parameters", "of": {"nucleus": "155Gd"}, "method": {"name": "r²SCAN", "program": "dft", "known_error": "In our tests its isomer shifts missed 17 measured ones by 0.02 mm/s on average, of a range of 0.7."}, "notes": ["The parameters are for atoms at rest. Velocities are for the γ ray of 86.5 keV. The coupling is eQVzz, for the ground level's tabulated quadrupole moment Q of +1270 mb (Stone, IAEA, INDC(NDS)-0833, 2021).", "The isomer shift is against a source in SmPd₃, from the density at the nucleus by a straight line that is fitted to the measured shifts of 17 sites. Thirteen of those sites are in closely related silicides, and none is in an oxide. In our tests on three metals, Vzz was 0.4 to 1.6 times the measured one.", "Spin–orbit coupling is left out, which can move the gradients at and beside Gd and Te. In our tests it moved some heavy elements' by next to nothing, and Bi's in Bi₂Se₃ by over half.", "The gradients are those of the magnetic state, whose order, uneven filling of the orbitals or slight distortion can give a site a gradient or an asymmetry that the structure's symmetry forbids.", "The remaining notes are on the crystal's structure and ground state.", "The gap in r²SCAN is typically 20 to 30% too narrow, by our tests.", "r²SCAN can choose the wrong magnetic order, or give one to a crystal that really has none."], "caution": "The crystal's structure or ground state is in some doubt; see the notes after the results.", "values": {"sites": {"Gd": {"isomer_shift_mm_per_s": 0.56, "quadrupole_coupling_mm_per_s": 2.78, "Vzz_1e21_V_per_m2": 6.32, "asymmetry": 0.75, "Vzz_axis": "along a"}}}, "structure": {"cell": {"a": 10.672, "b": 10.829, "c": 7.279, "beta": 129.28}, "sites": [["Rb", "4e", 0, 0.2004, 0.25], ["Gd", "4e", 0, 0.7862, 0.25], ["Te", "8f", 0.1907, 0.4889, 0.6973], ["O", "8f", 0.0222, 0.3922, 0.9697], ["O", "8f", 0.1288, 0.0822, 0.686], ["O", "8f", 0.1824, 0.4308, 0.4327], ["O", "8f", 0.224, 0.1602, 0.141]], "relaxed_in": "r²SCAN", "starting_structure": "a guess, made by putting other elements into another crystal's structure, and relaxing or resizing it with learned potentials"}, "ground_state": {"method": "r²SCAN", "program": "dft", "energy_above_hull_meV_per_atom": 0, "magnetic_order": "antiferromagnetic", "kind_of_order_is_decided_in_this_method": false}, "notes_on_the_results": {"notes": ["No hyperfine field is given, since in our tests at Eu and Gd its contact part was 3 to 8 times the whole measured field.", "The remaining notes are on the crystal's structure and ground state.", "The magnetic order is undecided, since the lowest states are too close to rank with confidence.", "The gap depends on the order: in r²SCAN and on the same k-points, another state, with a net moment of 7.0 μB per formula unit, has a gap that is 0.07 eV narrower."]}, "run_times": {"this_property": ["r²SCAN single point with electric field gradients (24 atoms, 5×5×5 k-mesh, spin-polarised): 75 s on 16 vCPUs (Intel Xeon)."]}}